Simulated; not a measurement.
{"formula": "BaCd2SbAs", "space_group": "P3m1", "property": "plasma frequency and Fermi velocity", "method": {"name": "r²SCAN+rVV10", "program": "The DFT code and BoltzTraP2 26.3.1", "known_error": "In our tests on 28 metals, its plasma frequencies missed the measured ones by 13% in the median and were mostly too high, most of all in the magnets Fe and FeSn, at 1.7 and 2.6 times the measured."}, "caution": "Some of these results are doubtful; see the notes after them.", "values": {"plasma_frequency_eV": null, "rms_fermi_velocity_1e5_m_per_s": null, "resistivity_times_mean_free_path_1e-16_ohm_m2": null}, "structure": {"cell": {"a": 4.659, "c": 7.891}, "sites": [["Ba", "1a", 0, 0, 0], ["Cd", "1b", "1/3", "2/3", 0.3478], ["Cd", "1c", "2/3", "1/3", 0.6041], ["Sb", "1b", "1/3", "2/3", 0.7215], ["As", "1c", "2/3", "1/3", 0.2463]], "relaxed_in": "r²SCAN+rVV10", "starting_structure": "a calculated one from the Open Quantum Materials Database"}, "ground_state": {"method": "r²SCAN+rVV10", "program": "dft", "energy_above_hull_meV_per_atom": 16, "magnetic_order": "none"}, "notes_on_the_results": {"notes": ["BoltzTraP2 interpolated the bands from 9604 irreducible k-points. The sums over the Fermi surface are at 300 K, without spin–orbit coupling. The plasma frequency is Drude's, unscreened. All electrons are taken to have one mean free path λ, which isn't calculated. Correlations that make electrons heavier are left out. The figures below failed a check, so they are only a guide, and aren't given as values.", "The plasma frequency is 0.13 eV in the ab plane and 0.09 along c, with a root mean square of 0.12. The root-mean-square velocity is 2.79 × 10⁵ m/s. On their own k-mesh, these sums have 0.002 states per eV and atom at the Fermi level.", "The resistivity times λ is 8800 × 10⁻¹⁶ Ω m² in the ab plane and 16000 along c, with a harmonic mean of 10000. A product of over 999 isn't given as a value, since it is only rough, and the k-mesh's noise can make it far too low.", "With under 0.02 states per eV and atom at the Fermi level the sums are unsure, since the k-meshes may miss or misjudge such small pockets of carriers. The valence and conduction bands overlap by next to nothing, if at all, so the number of carriers depends strongly on the temperature.", "A plasma frequency under 0.2 eV may be mostly the k-mesh's noise.", "The remaining notes are on the crystal's structure and ground state.", "The ground state's bands, in r²SCAN+rVV10, touch or overlap only slightly, and that functional can close a real gap."]}, "run_times": {"this_property": ["r²SCAN+rVV10 single point with band energies (5 atoms, 375 k-points, bands at 69 k-points): 28 s on 4 vCPUs (Intel Xeon).", "r²SCAN+rVV10 single point with band energies, 12 runs (5 atoms, 375 k-points): from 11 s (bands at 320 k-points) to 93 s (bands at 3,201 k-points) on 16 vCPUs, summing to 7.2 min.", "BoltzTraP2, band interpolation and Boltzmann transport, 5 runs (5 atoms, 4 bands): from 3 s (69 irreducible k-points) to 51 s (3,074 irreducible k-points) on 4 vCPUs (AMD EPYC), summing to 68 s.", "BoltzTraP2, band interpolation and Boltzmann transport (5 atoms, 4 bands, 9,604 irreducible k-points): 7.0 min on 32 vCPUs (AMD EPYC).", "Together these used 5.7 vCPU-hours."]}}